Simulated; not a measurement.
{"formula": "Na3BiPu2Se6", "space_group": "C2/m", "property": "Bader charges", "method": {"name": "r²SCAN+rVV10, with Bader's analysis of the density", "program": "our DFT code", "known_error": "In our tests on over 100 crystals, our DFT code's and VASP's mean charges of an element differed by 0.01 e in the median, and by about 0.3 e at most, in perchlorates, where our DFT code's match a calculation with all the electrons."}, "notes": ["A Bader charge is not an oxidation state: in a salt it's usually smaller, and in an alloy it also counts how the atoms share the space.", "Our own script averages the atoms' charges, and gives any maximum of the density on a bond between two like atoms of a non-metal or metalloid to those atoms.", "The values leave out spin–orbit coupling.", "The remaining notes are on the crystal's structure and ground state.", "A partly filled 5f shell has several states in r²SCAN, and a calculation can end in one that is up to 0.1 eV per atom above the lowest, with another gap and another ranking of the magnetic orders.", "r²SCAN puts the filled 5f levels of plutonium too high and the empty ones too low, so the real gap may be much wider than r²SCAN's.", "With spin–orbit coupling a gap in r²SCAN+rVV10 is usually too narrow, so it needn't be nearer the real one than the gap without.", "r²SCAN+rVV10 can choose the wrong magnetic order, or give one to a crystal that really has none."], "caution": "The crystal's structure or ground state is in some doubt; see the notes after the results.", "structure": {"cell": {"a": 7.309, "b": 12.652, "c": 7.273, "beta": 109.51}, "sites": [["Na", "2a", 0, 0, 0], ["Na", "4g", 0, 0.3365, 0], ["Bi", "2d", 0, 0.5, 0.5], ["Pu", "4h", 0, 0.1671, 0.5], ["Se", "4i", 0.2443, 0, 0.738], ["Se", "8j", 0.2473, 0.3328, 0.7389]], "relaxed_in": "r²SCAN+rVV10", "starting_structure": "a calculated one from the Alexandria database"}, "values": {"mean_charges_e": {"Na": 0.86, "Bi": 1.19, "Pu": 1.73, "Se": -1.2}, "mean_basin_volumes_Å3": {"Na": 9.7, "Bi": 23.3, "Pu": 21.6, "Se": 36.9}}, "ground_state": {"method": "r²SCAN+rVV10", "program": "our DFT code", "energy_above_hull_meV_per_atom": 0, "magnetic_order": "antiferromagnetic"}, "notes_on_the_results": {"notes": ["The remaining notes are on the crystal's structure and ground state.", "The ground state's moments on plutonium are the spins alone, without the orbital moments that spin–orbit coupling brings. The real moments on plutonium, and their order, may be quite different, or they may vanish.", "In its magnetic order, a distortion shifts atoms by up to 0.01 Å, which is averaged out in the structure that is given.", "The ground state's band edges weren't searched for again with spin–orbit coupling, so its gap with that may be too wide."]}, "run_times": {"this_property": ["Our DFT code, r²SCAN+rVV10 single point with Bader charges (48 atoms, 48 k-points, spin-polarised): 9.1 min on 32 vCPUs (Intel Xeon)."]}}